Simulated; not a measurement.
{"formula": "CuScZrSe4", "space_group": "Imma", "property": "optical response and colour of a metal", "method": {"name": "r²SCAN", "program": "dft", "known_error": "In our tests on 21 metals, its reflectance near 633 nm missed the measured one by 4 percentage points in the median, but by 19 to 28 in copper, TiN and AuAl₂, and in an earlier test by 38 in VN."}, "notes": ["The spectrum is that of independent particles, without local fields or spin–orbit coupling. The free electrons' damping isn't calculated, but taken as 0.1 eV. The transitions between bands are smeared by 0.1 eV, and their lifetimes, which would smooth peaks and dips, are left out.", "A reflectance is a flat surface's at normal incidence, and the colour is that of its mirror reflection in daylight. They and ε are means over polarisations. The film is free-standing and has that mean ε, and the sunlight is AM1.5G. The sphere is far smaller than the wavelength, and a value for a range is a mean over photon energy.", "The remaining notes are on the crystal's structure and ground state.", "r²SCAN puts Cu's and Ag's filled d levels too high, so such a compound's gap is typically 0.6 to 1.1 eV too narrow, and can close."], "caution": "Some of these results are doubtful; see the notes after them.", "structure": {"cell": {"a": 7.717, "b": 7.732, "c": 10.929}, "sites": [["Cu", "4e", 0, 0.25, 0.6205], ["Sc", "4a", 0, 0, 0], ["Zr", "4c", 0.25, 0.25, 0.25], ["Se", "8h", 0, 0.0046, 0.2488], ["Se", "8i", 0.2437, 0.25, 0.0044]], "relaxed_in": "r²SCAN", "starting_structure": "a calculated one from the Alexandria database"}, "values": {"unscreened_plasma_energy_of_free_electrons_eV": null, "polarisation_of_plasmon_and_onset": "none, as they are those of the mean ε", "lowest_plasmon_eV": null, "interband_onset_eV": null, "reflectance_percent": {"450 nm": 33, "550 nm": 45, "633 nm": 41, "650 nm": 42}, "permittivity_at_633_nm": {"ε1": 13, "ε2": 13}, "interband_ε2": {"0.5 eV": 2.7, "0.75 eV": 2.3, "1 eV": 2.2, "1.25 eV": 2.9, "1.5 eV": 4.5, "2 eV": 13, "3 eV": 5.8, "5 eV": 7.9}, "colour_CIELAB": {"L*": 71, "a*": -5, "b*": 13, "C*": 14}, "sunlight_absorbed_by_an_opaque_piece_percent": 64, "daylight_through_a_10_nm_film_percent": 31, "width_of_hyperbolic_range_eV": 0.0, "absorption_of_a_small_sphere_in_water_um2_per_um3": {"400 to 700 nm": 16, "700 to 1350 nm": 1.7}, "mean_interband_ε2_from_800_to_2500_nm": 2.8}, "ground_state": {"method": "r²SCAN", "program": "dft", "energy_above_hull_meV_per_atom": 0, "magnetic_order": "none"}, "notes_on_the_results": {"notes": ["In this method it is a semimetal, whose few free carriers depend on how the Fermi level is smeared. Their plasma energy comes out about 0.2 eV, which is too rough to count as a value, and the plasmon gets none either.", "Up to 8 eV, the mean ε₂ of the transitions between bands has local peaks of 16 at 2.2 eV and 8.7 at 4.8 eV. It is already over 1 at 0.3 eV, the lowest energy that is looked at, so no onset is given.", "At 633 nm, depending on the polarisation, it reflects 43% along a, 39% along b and 42% along c, a contrast of 4 points.", "Between 0.5 and 5 eV, a small sphere of it in water absorbs with its most prominent peak at 2.87 eV, where its cross-section for each volume is 25 μm² per μm³ and ε is 2.4 + 5.9i for the polarisation that absorbs most. By 5 eV that cross-section has risen further, to 42. The sphere's plasmon needs ε₁ near −3.5 and a small ε₂.", "From 6.82 eV to 7.21 eV, ε₁ is negative for one polarisation and positive for another. But to count as hyperbolic it has to be larger in size than ε₂ in both, and no such range is 0.05 eV wide. Within that stretch it comes nearest at 7.04 eV, where ε is −0.79 + 5.9i along a, 0.38 + 5.2i along b and 0.07 + 5.5i along c."]}, "run_times": {"this_property": ["r²SCAN single point with independent-particle optics (14 atoms, 192 k-points, 112 empty bands): 97 min on 4 vCPUs (AMD EPYC)."]}}